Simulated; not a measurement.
{"formula": "C8H8N2S2", "space_group": "P2_1/c", "property": "spin–orbit splittings at the band edges", "method": {"name": "r²SCAN with spin–orbit coupling", "program": "dft", "known_error": "In our tests on 11 semiconductors with no atom heavier than tellurium, r²SCAN's split-off energies were typically 5% under the measured ones (in Carrier and Wei, arXiv:cond-mat/0403409), while its gaps are usually too narrow, and its spin splittings have had only one test against measurement (Sakano et al., arXiv:1205.3005)."}, "notes": ["The bands, and so the gap, were made self-consistent with spin–orbit coupling, with no atom moved.", "The crystal has an inversion, which with time reversal keeps every level twofold, so no band's spins are split.", "The remaining notes are on the crystal's structure and ground state.", "In a crystal of molecules, the gap in r²SCAN+rVV10 was typically 35 to 45% narrower than by G₀W₀ in our tests."], "structure": {"cell": {"a": 4.089, "b": 13.929, "c": 14.937, "beta": 96.92}, "sites": [["C", "4e", 0.0078, 0.1068, 0.2542], ["C", "4e", 0.0549, 0.1956, 0.7588], ["C", "4e", 0.0832, 0.7435, 0.6736], ["C", "4e", 0.1088, 0.6565, 0.1754], ["C", "4e", 0.1468, 0.1541, 0.1859], ["C", "4e", 0.1712, 0.2458, 0.6886], ["C", "4e", 0.2518, 0.6026, 0.1041], ["C", "4e", 0.2692, 0.0968, 0.1136], ["H", "4e", -0.0002, 0.5294, 0.2483], ["H", "4e", 0.0735, 0.1182, 0.7617], ["H", "4e", 0.1768, 0.7037, 0.6198], ["H", "4e", 0.1687, 0.2045, 0.0212], ["H", "4e", 0.2878, 0.2073, 0.6379], ["H", "4e", 0.3603, 0.1015, 0.9835], ["H", "4e", 0.4309, 0.5001, 0.1947], ["H", "4e", 0.4829, 0.0242, 0.5824], ["N", "4e", 0.2723, 0.1388, 0.0343], ["N", "4e", 0.3848, 0.5181, 0.1282], ["S", "4e", 0.2347, 0.6456, 0.9987], ["S", "4e", 0.4013, 0.5165, 0.6337]], "relaxed_in": "r²SCAN+rVV10", "starting_structure": "a measured one from the Crystallography Open Database"}, "values": {"r²SCAN_gap_without_the_coupling_eV": 2.38, "r²SCAN_gap_with_the_coupling_eV": 2.38, "valence_top_at": "Γ", "conduction_bottom_at": "Γ", "valence_spin_splitting_meV": 0, "valence_spin_splitting_coefficient_α_eV_Å": 0, "conduction_spin_splitting_meV": 0, "conduction_spin_splitting_coefficient_α_eV_Å": 0}, "ground_state": {"method": "r²SCAN+rVV10", "program": "dft", "energy_above_hull_meV_per_atom": 162, "magnetic_order": "none"}, "notes_on_the_results": {"notes": ["Without the coupling, neither edge is a threefold level that lies clear of the other bands, so no split-off energy is given.", "The remaining notes are on the crystal's structure and ground state.", "Its volume ends 6% smaller than in the measured structure from which it began. The calculation leaves out thermal and zero-point expansion."]}, "run_times": {"this_property": ["r²SCAN single point, 2 runs (80 atoms): 9 s (12 k-points) and 31 s (48 k-points) on 16 vCPUs (Intel Xeon).", "r²SCAN single point with band energies, 2 runs (80 atoms, 12 k-points): 15 s (bands at 5 k-points) and 19 s (bands at 28 k-points) on 16 vCPUs (Intel Xeon).", "r²SCAN+SOC single point with band energies (80 atoms, 12 k-points, with a search for the band edges over many further k-points): 35 s on 16 vCPUs (Intel Xeon).", "Together these used 29 vCPU-minutes."]}}